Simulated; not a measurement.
{"formula": "Ce2Zn17", "space_group": "P6_3/mmc", "property": "Bader charges", "method": {"name": "r²SCAN, with Bader's analysis of the density", "program": "our DFT code", "known_error": "In our tests on over 100 crystals, our DFT code's and VASP's mean charges of an element differed by 0.01 e in the median, and by about 0.3 e at most, in perchlorates, where our DFT code's match a calculation with all the electrons."}, "notes": ["Sites are numbered by element in the order of the structure's list, and are given only where an element's atoms differ by 0.05 e or more.", "A Bader charge is not an oxidation state: in a salt it's usually smaller, and in an alloy it also counts how the atoms share the space.", "Our own script averages the atoms' charges, and gives any maximum of the density on a bond between two like atoms of a non-metal or metalloid to those atoms.", "Electrons between the atoms, as in an electride, count as an atom's unless the density has a maximum there.", "The remaining notes are on the crystal's structure and ground state.", "r²SCAN leaves the 4f electron of trivalent Ce at the Fermi level, which can make an insulator a metal. A partly filled 4f shell has several states in r²SCAN, and a calculation can end in one that is up to 0.1 eV per atom above the lowest.", "r²SCAN can give a metal moments that are too large, or that the real one lacks, and can choose the wrong order."], "caution": "The crystal's structure or ground state is in some doubt; see the notes after the results.", "values": {"mean_charges_e": {"Ce": 1.37, "Zn": -0.16}, "charges_of_unlike_sites_e": {"Zn1": -0.11, "Zn2": -0.15, "Zn3": -0.16, "Zn4": -0.18}, "mean_basin_volumes_Å3": {"Ce": 21.3, "Zn": 15.3}}, "structure": {"cell": {"a": 8.944, "c": 8.73}, "sites": [["Ce", "2b", 0, 0, 0.25], ["Ce", "2c", "1/3", "2/3", 0.25], ["Zn", "4f", "1/3", "2/3", 0.6032], ["Zn", "6g", 0.5, 0, 0], ["Zn", "12j", 0.3728, 0.0429, 0.25], ["Zn", "12k", 0.1625, 0.325, 0.0186]], "relaxed_in": "r²SCAN", "starting_structure": "a calculated one from the Materials Project"}, "ground_state": {"method": "r²SCAN", "program": "our DFT code", "energy_above_hull_meV_per_atom": 0, "magnetic_order": "antiferromagnetic", "kind_of_order_is_decided_in_this_method": false}, "notes_on_the_results": {"notes": ["The remaining notes are on the crystal's structure and ground state.", "The magnetic order is undecided, since the states that were compared may fill their orbitals differently.", "Relaxing the crystal in its magnetic order failed or led to another order, so its structure is not its own minimum."]}, "run_times": {"this_property": ["Our DFT code, r²SCAN single point with Bader charges, with its SCF unconverged (76 atoms, 96 k-points, spin-polarised): 34 min on 32 vCPUs (Intel Xeon).", "Our DFT code, r²SCAN single point with Bader charges (76 atoms, 96 k-points, spin-polarised): 84 min on 32 vCPUs (Intel Xeon).", "Together these used 63 vCPU-hours."]}}